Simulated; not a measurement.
{"fragment": "BCl2", "formula": "BCl2", "face": "Cu(111)", "about": "Part of a network of reactions for the thermal atomic layer deposition of Cu on itself. The slab was cut from the crystal at rev-vdW-DF2's lattice (a = 3.608 Å), and is 6.2 Å thick, with its lowest 50% of atoms held. In rev-vdW-DF2's tests of this slab with Cl, CO and an adatom, a finer k-mesh than the energies' moved an energy of adsorption by up to 0.02 eV (1.4%), a wider cell (where the site was the same) by 0.03 eV (2.2%), and more held layers by 0.04 eV (3.0%), where the percentages are of those energies' mean size.", "method": "Plane-wave PAW DFT. rev-vdW-DF2 made the structures and vibrations, from starts that learned potentials proposed, and r²SCAN+rVV10, optB88-vdW and RPBE are single points on those structures. optB88-vdW is close kin to rev-vdW-DF2, so their agreement shows little, and RPBE has no dispersion, so it binds large fragments too weakly. A star marks what is adsorbed. Each fragment is alone in its cell on a clean face, where a film that grows is crowded and rough. Energies are electronic, with no zero-point energy unless they say so. The slab is Cu64, with its lowest 32 atoms held, in a cell of 0.90 nm² by 22.5 Å, with a dipole correction. Its k-mesh is 2×2 shifted for structures and 4×4 shifted for energies, which are extrapolated from a Gaussian smearing of 0.2 eV. Each energy had a search for lower electronic states. rev-vdW-DF2's also tested for a magnet, and the other methods have spin only where it found one. Free molecules and solids were relaxed in rev-vdW-DF2 too, in cells and meshes of their own, and each method has one cutoff for them and the slab. Atoms count as bonded within 1.22 times the sum of their covalent radii plus 0.1 Å, and hollows of different stacking aren't told apart. Wavenumbers are with the slab held still, so by the reduced mass the stretch of a bond to one of its atoms is too low, by up to about half where that atom is much the lighter.", "search": "The learned potential PET-MAD relaxed 112 starts, which were made by docking it at random sites. It then tried 64 changes to the lowest. Another learned potential relaxed 144 more starts. DFT relaxed 5 of the proposed structures.", "known_errors": ["Against 9 binding energies of H, O and small molecules on Ru, Rh and Ir, derived from measurements, the mean absolute error was 0.33 eV (29% of the mean size) in rev-vdW-DF2, 0.49 (43%) in r²SCAN+rVV10, 0.33 (29%) in optB88-vdW and 0.29 (25%) in RPBE. In rev-vdW-DF2, all of them were too strong. RPBE's error is mostly that of NH₃ and two alkanes, which it binds too weakly or not at all. In rev-vdW-DF2, 7 differences between them of over 0.2 eV (0.61 on average) were 25% off, and 100% had the right sign. So rev-vdW-DF2 missed our pass mark (0.2 eV and 25%, with differences under 50% off and 85% right in sign). Trends between faces are barely tested. No measured case had a halogen, a precursor or a large ligand, or was on Mo or a compound.", "A random 75 early fragments were searched again, about three times as hard and from another seed. In rev-vdW-DF2 that found a state over 0.1 eV lower (3% of a mean formation energy) in 6 of them, by at most 0.8 eV. The larger ones among them had had about 50 to 65 starts on PET-MAD, where later ones have 112."], "first_starts_that_became_something_else_on_PET-MAD": {"BCl* + Cl*": 6}, "formation_energy_eV": {"reaction": "2 HCl(g) + BH3(g) → BCl2* + 2.5 H2(g)", "rev-vdW-DF2": -1.98, "r²SCAN+rVV10": -2.18, "optB88-vdW": -1.97, "RPBE": -1.07, "range": "1.11 eV, 62% of their mean size (0.21 eV without RPBE)", "signs": "agree"}, "in_rev-vdW-DF2": {"bonded": "B to 2 Cu", "bonds_to_the_slab_Å": {"B2–Cu(s)": [2.11, 2.11]}, "own_bonds_Å": {"Cl1–B2": 1.81, "B2–Cl3": 1.81}, "bader_charge_e": -0.25, "bader_charges_e": {"Cl1": -0.65, "B2": 1.04, "Cl3": -0.65}, "work_function_eV": {"clean": 5.02, "with_it": 5.1}, "d_band_centre_of_the_bonded_atoms_when_clean_eV": -2.44, "largest_move_of_a_slab_atom_Å": 0.06, "wavenumbers_cm-1": "25 34 68 71 141 234 298 662 695", "structure_Å": "Cl1 0.00 0.00 2.71; B2 1.32 -0.76 1.73; Cl3 2.60 -1.50 2.77; Cu(s) 2.02 0.29 0.04; Cu(s) 0.76 -1.89 0.04"}, "run_times": ["a search for a fragment's poses with the learned potential PET-MAD (67 atoms): 364 s on 16 vCPUs (Intel Xeon).", "relaxations with a learned potential, and not DFT (67 atoms): 11 s on one shared H100.", "rev-vdW-DF2 relaxation of a slab, 6 runs (64 to 67 atoms): 33 to 302 s each on 16 vCPUs (AMD EPYC, Intel Xeon).", "rev-vdW-DF2 single point on a slab, with a search for lower electronic states, 3 runs (64 to 67 atoms): 61 to 339 s each on 16 vCPUs (AMD EPYC, Intel Xeon).", "r²SCAN+rVV10 single point on a slab, with a search for lower electronic states, 2 runs (64 to 67 atoms): 156 to 171 s each on 16 vCPUs (AMD EPYC).", "optB88-vdW single point on a slab, with a search for lower electronic states, 2 runs (64 to 67 atoms): 51 to 157 s each on 16 vCPUs (AMD EPYC, Intel Xeon).", "RPBE single point on a slab, with a search for lower electronic states, 2 runs (64 to 67 atoms): 42 to 68 s each on 16 vCPUs (AMD EPYC, Intel Xeon).", "rev-vdW-DF2 force constants of an adsorbate by finite differences in the DFT code (67 atoms): 320 s on 16 vCPUs (AMD EPYC)."]}